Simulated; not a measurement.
{"formula": "CrN", "space_group": "Fm-3m", "property": "the optical frequencies, with the atoms that move in each", "method": {"name": "lattice dynamics at Γ, starting from the crystal as relaxed in HSE06", "program": "our DFT code", "run_in": "HSE06", "as_run": ["Our DFT code calculated the vibrations at Γ by perturbation theory in HSE06, for the relaxed crystal, in its magnetic order and averaged over that order's domains. The force constants come from a coarser k-mesh than usual, on which soft polar vibrations come out too soft."], "in_general": "The harmonic frequencies at the zone centre of the primitive cell are calculated in the ground state's own method and magnetic order, for a metal or an insulator. They leave out the longitudinal shift, anharmonicity and the rest of the zone, so they can't show that a crystal is stable. Against 15 or more crystals' measurements, r²SCAN's and HSE06's highest frequency was typically 2 or 3% off, more if soft. Our DFT code gives the force constants, or VASP the forces on displaced atoms, from which our own scripts take them. The scripts impose the crystal's symmetry and the acoustic sum rule, and find the modes."}, "notes": ["Our DFT code calculated the vibrations at Γ by perturbation theory in HSE06, for the relaxed crystal, in its magnetic order and averaged over that order's domains. The force constants come from a coarser k-mesh than usual, on which soft polar vibrations come out too soft."], "values": {"lowest_optical_vibration_at_Γ_in_cm⁻¹": 416, "highest_vibration_at_Γ_without_the_longitudinal_shift_in_cm⁻¹": 416}, "structure": {"cell": {"a": 4.141}, "sites": [["Cr", "4a", 0, 0, 0], ["N", "4b", 0.5, 0.5, 0.5]], "relaxed_in": "HSE06", "starting_structure": "a measured one from the Crystallography Open Database"}, "notes_on_the_results": {"notes": ["Optical vibrations at Γ in cm⁻¹: 416 (×3). Its kinetic energy is 79% N and 21% Cr. In a polar crystal these are the transverse frequencies.", "Each element's frequency in cm⁻¹, if one of its atoms moved in every primitive cell, all in step, with the other atoms held, as a root mean square over sites and directions: Cr 192 and N 369. That leaves out the forces between an atom and its own copies, the nearest 2.9 Å away, so an atom that moved alone could be far faster. The root mean square of all the frequencies at Γ, with the three acoustic ones as zero, is 294 cm⁻¹."]}, "run_times": {"this_calculation": ["Our DFT code, HSE06 DFPT Γ-point phonons with their ground state (8 atoms, 64 k-points, spin-polarised): 3.9 min on 16 vCPUs (Intel Xeon)."]}}